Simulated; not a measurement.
{"formula": "Fr2Zr(PO4)2", "space_group": "P-3m1", "property": "spin–orbit splittings at the band edges", "method": {"name": "r²SCAN with spin–orbit coupling", "program": "dft", "known_error": "In our tests on 11 semiconductors with no atom heavier than tellurium, r²SCAN's split-off energies were typically 5% under the measured ones (in Carrier and Wei, arXiv:cond-mat/0403409), while its gaps are usually too narrow, and its spin splittings have had only one test against measurement (Sakano et al., arXiv:1205.3005)."}, "notes": ["The bands, and so the gap, were made self-consistent with spin–orbit coupling, with no atom moved.", "The crystal has an inversion, which with time reversal keeps every level twofold, so no band's spins are split.", "The remaining notes are on the crystal's structure and ground state.", "Nearly all the compounds of Fr from which the hull is built are copies of like elements' compounds, so a missing competing phase is likelier than usual.", "The gap in r²SCAN is typically 20 to 30% too narrow, by our tests."], "values": {"r²SCAN_gap_without_the_coupling_eV": 4.76, "r²SCAN_gap_with_the_coupling_eV": 4.74, "valence_top_at": "Γ", "conduction_bottom_at": "Γ", "valence_spin_splitting_meV": 0, "valence_spin_splitting_coefficient_α_eV_Å": 0, "conduction_spin_splitting_meV": 0, "conduction_spin_splitting_coefficient_α_eV_Å": 0}, "structure": {"cell": {"a": 5.478, "c": 9.646}, "sites": [["Fr", "2d", "1/3", "2/3", 0.342], ["Zr", "1a", 0, 0, 0], ["P", "2d", "1/3", "2/3", 0.8221], ["O", "2d", "1/3", "2/3", 0.6652], ["O", "6i", 0.1802, 0.8198, 0.877]], "relaxed_in": "r²SCAN", "starting_structure": "a guess, made by putting other elements into another crystal's structure, with its cell estimated from like compounds, by learned potentials and a fit to DFT's volumes"}, "ground_state": {"method": "r²SCAN", "program": "dft", "energy_above_hull_meV_per_atom": 0, "magnetic_order": "none"}, "notes_on_the_results": {"notes": ["Without the coupling, the valence edge at L has three levels within 253 meV. With it, the second pair of levels there lies 213 meV lower than the first, and the third 261 meV lower. The closest fit to one threefold level has a split-off energy of 39 meV. That doesn't count as a value, since unrelated levels can fit so small an energy by chance.", "Without the coupling, the conduction edge isn't a threefold level that lies clear of the other bands, so it gets no split-off energy.", "The remaining notes are on the crystal's structure and ground state.", "The crystal's relaxation began in space group P-3 with 13 atoms in the primitive cell, and ended within 0.03 Å of the higher symmetry of space group P-3m1."]}, "run_times": {"this_property": ["r²SCAN+SOC single point with band energies (13 atoms, 48 k-points, with a search for the band edges over many further k-points): 88 s on 16 vCPUs (AMD EPYC)."]}}